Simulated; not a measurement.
{"material": "Fm-3m NbC(100) on Pnma TiSi(210)", "family": "joints between two conductors", "design": {"substrate": "TiSi", "film": "NbC", "fit": 1}, "method": "One abrupt interface between two stoichiometric slabs in vacuum, at 0 K, with the film strained to the substrate. Indices are on the axes of each space group's standard setting. Each crystal was relaxed beforehand in r²SCAN+rVV10 in VASP. The learned potential PET-MAD ranked its faces and endings, and with D3 chose the arrangement, and but for magnetic metals and some other magnets set the film's thinning and inner displacements and each slab's far face, which DFT holds as they are. r²SCAN+rVV10 in our DFT code (PAW, 480 eV, dipole correction) relaxed up to 6 Å on each side of the interface, and the same atoms of each slab alone, for up to three pairs of endings. The values are those of the pair with the highest work of separation less the cost of its two cuts, which is the potential's less what the bare slabs gain in DFT.", "check_against_measurements": {"summary": "The works were compared with published values for 30 pairs. The 6 pairs of solid elements, whose values rest on estimated surface energies, were 0.27 J/m² off (root mean square), but the 24 of a metal on a carbide, nitride or boride, mostly measured as liquid drops and then raised by 28% (the median by which the solid metals' calculated surface energies exceed their liquids' measured surface tensions), were 1.3 J/m² too high on average, and their differences hardly beat predicting none (1.15 against 1.26 J/m²). The work functions of 41 faces, nearly all of elements, were 0.31 eV off, and 0.11 eV too low on average. Works between other compounds, and the distance, are unchecked. About a fifth of the library was added after this comparison: most of its magnets, ordered alloys and semimetals, every crystal of over 24 atoms, and those with Pr, Nd or a noble gas.", "properties": {"work of separation": {"bar": "missed, with an error in a change of 1.18 J/m², against a bar of 0.45 and 1.44 for predicting no change", "least_change_taken_as_resolved": "1.45 J/m²"}, "contact potential": {"bar": "missed, with an error in a change of 0.41 eV, against a bar of 0.30 and 0.82 for predicting no change", "least_change_taken_as_resolved": "0.45 eV"}}}, "warnings": ["Nothing tests how far the two crystals would react in time, or whether this interface could be grown. Other faces, endings or oxygen contents can give very different values."], "substrate": {"formula": "TiSi", "space_group": "Pnma", "lattice_lengths_A": [6.5, 3.627, 4.988], "face": "(210)", "cells_in_the_ending": 1, "outer_planes_before_relaxing": "Ti₂Si₂, Ti₂Si₂ at 0.7 Å, Ti₂Si₂ at 2.5 Å", "on_the_relaxed_bare_face": "each element's outermost atom lies at a depth of 0.0 Å for Si and 0.4 Å for Ti", "bare_work_function_eV": 4.48}, "film": {"formula": "NbC", "space_group": "Fm-3m", "lattice_lengths_A": [4.475, 4.475, 4.475], "face": "(100)", "cells_in_the_ending": 1, "outer_planes_before_relaxing": "NbC, NbC at 2.2 Å", "on_the_relaxed_bare_face": "each element's outermost atom lies at a depth of 0.0 Å for C and 0.2 Å for Nb", "note": "The lattice lengths are the unstrained crystal's, and the bare levels the strained film's.", "bare_work_function_eV": 3.66}, "fit": "10 cells of NbC(100) on 2 of TiSi(210), with [021] along [1-20], in 97.2 Å² and 200 atoms; the film is strained by −0.3% and −2.7% in the plane and +0.6% along its normal", "values": {"work_of_separation_J_per_m2": 1.77, "shortest_distance_across_A": 1.92, "contact_potential_eV": -0.82}, "standard_errors": {}, "definitions": {"work_of_separation_J_per_m2": "The energy to part the interface into two relaxed slabs, with the film still strained.", "shortest_distance_across_A": "The shortest distance between an atom of the substrate and one of the film.", "contact_potential_eV": "The film's work function less the substrate's, on the bare faces that join."}, "search": ["the learned potential PET-MAD, with D3's dispersion, relaxed 32 placings, and has a work of separation of 2.31 J/m² for this one", "TiSi ends, before relaxing and in one cell of its face, in Ti₂Si₂, Ti₂Si₂ at 0.7 Å, Ti₂Si₂ at 2.5 Å", "NbC ends, before relaxing and in one cell of its face, in NbC, NbC at 2.2 Å"], "other_endings": [], "bonding": "shortest distance across 1.92 Å (C–Si, the film's atom first); contacts within 1.17 times their covalent radii and 0.7 Å of both atoms' shortest: C–Si 4.1 per nm² at 1.92–2.16 Å, C–Ti 8.2 per nm² at 2.23–2.72 Å, Nb–Si 6.2 per nm² at 2.60–3.05 Å, Nb–Ti 7.2 per nm² at 2.72–3.30 Å", "structure": {"cell_A": [[0.0, 9.74, 0.0], [-9.976, 0.0, 0.0], [0.0, 0.0, 38.4]], "symbols": "Si Si Ti Ti Ti Ti Si Si Si Si Ti Ti Ti Ti Si Si Si Si Ti Ti Ti Ti Si Si Si Si Ti Ti Ti Ti Si Si Si Si Ti Ti Ti Ti Si Si Si Si Ti Ti Ti Ti Si Si Si Si Ti Ti Ti Ti Si Si Si Si Ti Ti Ti Ti Si Si Si Si Ti Ti Ti Ti Si Si Si Si Ti Ti Ti Ti Si Si Nb C Nb C Nb C Nb C Nb C Nb C Nb C Nb C Nb C Nb C Nb C Nb C Nb C Nb C Nb C Nb C Nb C Nb C Nb C Nb C Nb C Nb C Nb C Nb C Nb C Nb C Nb C Nb C Nb C Nb C Nb C Nb C Nb C Nb C Nb C Nb C Nb C Nb C Nb C Nb C Nb C Nb C Nb C Nb C Nb C Nb C Nb C Nb C Nb C Nb C Nb C Nb C Nb C Nb C Nb C Nb C Nb C Nb C Nb C Nb C", "substrate_atoms": 80, "positions_from_the_learned_potential_A": [[-3.23, 6.54, 7.21], [-4.25, 1.67, 7.21], [-4.38, 8.9, 7.65], [-3.11, 4.03, 7.65], [-0.65, 6.01, 8.07], [-1.85, 1.14, 8.07], [-1.83, 8.3, 7.93], [-0.66, 3.43, 7.93], [-3.16, 9.21, 9.8], [-4.33, 4.34, 9.8], [-4.33, 1.78, 9.88], [-3.15, 6.65, 9.88], [-0.62, 8.62, 10.39], [-1.88, 3.75, 10.39], [-1.75, 1.2, 10.57], [-0.75, 6.07, 10.57], [-3.22, 2.12, 12.19], [-4.27, 6.99, 12.19], [-4.35, 4.42, 12.34], [-3.13, 9.29, 12.34], [-0.64, 1.55, 12.83], [-1.85, 6.42, 12.83], [-1.79, 3.86, 12.95], [-0.71, 8.72, 12.89], [-3.22, 4.78, 14.65], [-4.28, 9.61, 14.72], [-4.37, 7.07, 14.77], [-3.15, 2.22, 14.74], [-0.65, 4.23, 15.21], [-1.85, 9.08, 15.03], [-1.91, 6.56, 15.44], [-0.73, 1.65, 15.33], [-3.35, 7.29, 18.06], [-4.21, 2.51, 17.08], [-4.44, 0.03, 17.52], [-3.12, 4.85, 17.26], [-0.54, 6.93, 17.52], [-1.74, 1.86, 17.69], [-1.94, 9.12, 17.4], [-0.7, 4.4, 17.73], [-8.22, 6.54, 7.21], [-9.24, 1.67, 7.21], [-9.36, 8.9, 7.65], [-8.1, 4.03, 7.65], [-5.64, 6.01, 8.07], [-6.84, 1.14, 8.07], [-6.82, 8.3, 7.93], [-5.65, 3.43, 7.93], [-8.14, 9.21, 9.8], [-9.32, 4.34, 9.8], [-9.32, 1.78, 9.88], [-8.14, 6.65, 9.88], [-5.6, 8.62, 10.39], [-6.87, 3.75, 10.39], [-6.73, 1.2, 10.57], [-5.74, 6.07, 10.57], [-8.2, 2.12, 12.19], [-9.25, 6.99, 12.19], [-9.34, 4.42, 12.34], [-8.12, 9.29, 12.34], [-5.63, 1.55, 12.83], [-6.84, 6.42, 12.83], [-6.75, 3.85, 12.96], [-5.7, 8.73, 12.99], [-8.22, 4.78, 14.58], [-9.26, 9.66, 14.54], [-9.39, 7.08, 14.73], [-8.11, 2.22, 14.75], [-5.63, 4.17, 15.28], [-6.86, 9.07, 15.31], [-6.77, 6.49, 15.34], [-5.69, 1.62, 15.41], [-8.16, 7.47, 16.95], [-9.37, 2.54, 17.03], [-9.4, 9.68, 16.98], [-8.18, 4.89, 17.1], [-5.82, 6.69, 17.68], [-7.05, 2.04, 17.54], [-6.96, 9.26, 18.05], [-5.68, 4.21, 17.88], [-2.35, 4.33, 30.96], [-4.35, 5.3, 31.19], [-4.35, 5.3, 28.82], [-2.36, 4.33, 28.88], [-2.36, 4.33, 26.62], [-4.35, 5.3, 26.62], [-4.36, 5.3, 24.36], [-2.36, 4.33, 24.34], [-2.35, 4.32, 22.08], [-4.36, 5.31, 22.15], [-4.37, 5.31, 19.98], [-2.41, 4.32, 19.68], [-9.34, 5.31, 30.96], [-1.36, 6.28, 31.19], [-1.36, 6.28, 28.82], [-9.34, 5.3, 28.88], [-9.34, 5.3, 26.62], [-1.36, 6.28, 26.62], [-1.36, 6.29, 24.35], [-9.34, 5.3, 24.36], [-9.34, 5.31, 22.22], [-1.35, 6.27, 22.13], [-1.43, 6.22, 19.96], [-9.44, 5.25, 18.93], [-6.34, 6.28, 30.96], [-8.34, 7.25, 31.19], [-8.34, 7.25, 28.82], [-6.35, 6.28, 28.88], [-6.35, 6.28, 26.62], [-8.34, 7.25, 26.62], [-8.35, 7.27, 24.34], [-6.35, 6.28, 24.33], [-6.4, 6.29, 22.01], [-8.36, 7.23, 22.0], [-8.36, 7.26, 19.68], [-6.32, 6.34, 19.77], [-1.36, 1.41, 30.96], [-3.35, 2.38, 31.19], [-3.36, 2.38, 28.82], [-1.36, 1.41, 28.88], [-1.36, 1.41, 26.62], [-3.35, 2.38, 26.62], [-3.35, 2.38, 24.33], [-1.36, 1.4, 24.34], [-1.4, 1.42, 22.02], [-3.38, 2.4, 22.11], [-3.45, 2.42, 19.92], [-1.37, 1.5, 19.78], [-8.34, 2.38, 30.96], [-0.36, 3.36, 31.19], [-0.36, 3.36, 28.82], [-8.34, 2.38, 28.88], [-8.34, 2.38, 26.62], [-0.36, 3.35, 26.62], [-0.37, 3.34, 24.35], [-8.34, 2.38, 24.35], [-8.34, 2.39, 22.08], [-0.36, 3.35, 22.16], [-0.31, 3.33, 20.02], [-8.28, 2.38, 19.69], [-5.35, 3.36, 30.96], [-7.34, 4.33, 31.19], [-7.35, 4.33, 28.82], [-5.35, 3.35, 28.88], [-5.35, 3.35, 26.62], [-7.34, 4.33, 26.62], [-7.34, 4.33, 24.33], [-5.35, 3.35, 24.36], [-5.39, 3.39, 22.1], [-7.37, 4.34, 22.08], [-7.4, 4.34, 19.88], [-5.44, 3.36, 19.74], [-0.36, 8.23, 30.96], [-2.35, 9.2, 31.19], [-2.36, 9.2, 28.82], [-0.36, 8.22, 28.88], [-0.36, 8.22, 26.62], [-2.36, 9.2, 26.62], [-2.34, 9.21, 24.36], [-0.36, 8.23, 24.3], [-0.33, 8.21, 21.96], [-2.32, 9.19, 22.13], [-2.31, 9.25, 19.92], [-0.35, 8.2, 19.61], [-7.34, 9.2, 30.96], [-9.34, 0.43, 31.19], [-9.34, 0.43, 28.82], [-7.34, 9.2, 28.88], [-7.34, 9.2, 26.62], [-9.34, 0.43, 26.62], [-9.34, 0.43, 24.33], [-7.35, 9.2, 24.39], [-7.39, 9.16, 22.14], [-9.36, 0.44, 22.05], [-9.3, 0.51, 19.88], [-7.35, 9.17, 19.96], [-4.35, 0.44, 30.96], [-6.34, 1.41, 31.19], [-6.35, 1.41, 28.82], [-4.35, 0.43, 28.88], [-4.35, 0.43, 26.62], [-6.35, 1.41, 26.62], [-6.36, 1.41, 24.36], [-4.35, 0.43, 24.35], [-4.3, 0.42, 22.09], [-6.34, 1.38, 22.18], [-6.31, 1.35, 20.08], [-4.34, 0.41, 19.76], [-3.35, 7.25, 30.96], [-5.35, 8.23, 31.19], [-5.35, 8.23, 28.82], [-3.35, 7.25, 28.88], [-3.35, 7.25, 26.62], [-5.35, 8.22, 26.62], [-5.36, 8.23, 24.37], [-3.36, 7.25, 24.41], [-3.34, 7.24, 22.18], [-5.35, 8.22, 22.18], [-5.3, 8.24, 20.04], [-3.31, 7.26, 20.02]], "relaxed_positions_A": [[-3.23, 6.54, 7.21], [-4.25, 1.67, 7.21], [-4.38, 8.9, 7.65], [-3.11, 4.03, 7.65], [-0.65, 6.01, 8.07], [-1.85, 1.14, 8.07], [-1.83, 8.3, 7.93], [-0.66, 3.43, 7.93], [-3.16, 9.21, 9.8], [-4.33, 4.34, 9.8], [-4.33, 1.78, 9.88], [-3.15, 6.65, 9.88], [-0.62, 8.62, 10.39], [-1.88, 3.75, 10.39], [-1.75, 1.2, 10.57], [-0.75, 6.07, 10.57], [-3.22, 2.12, 12.19], [-4.27, 6.99, 12.19], [-4.35, 4.42, 12.34], [-3.13, 9.29, 12.34], [-0.64, 1.55, 12.83], [-1.85, 6.42, 12.83], [-1.79, 3.86, 12.97], [-0.71, 8.73, 12.91], [-3.21, 4.82, 14.65], [-4.29, 9.64, 14.73], [-4.39, 7.1, 14.79], [-3.15, 2.25, 14.74], [-0.64, 4.28, 15.22], [-1.84, 9.14, 15.06], [-1.9, 6.61, 15.45], [-0.73, 1.71, 15.35], [-3.34, 7.37, 18.07], [-4.21, 2.59, 17.12], [-4.44, 0.12, 17.58], [-3.1, 4.93, 17.29], [-0.57, 7.02, 17.62], [-1.74, 1.96, 17.74], [-1.95, 9.2, 17.48], [-0.7, 4.46, 17.78], [-8.22, 6.54, 7.21], [-9.24, 1.67, 7.21], [-9.36, 8.9, 7.65], [-8.1, 4.03, 7.65], [-5.64, 6.01, 8.07], [-6.84, 1.14, 8.07], [-6.82, 8.3, 7.93], [-5.65, 3.43, 7.93], [-8.14, 9.21, 9.8], [-9.32, 4.34, 9.8], [-9.32, 1.78, 9.88], [-8.14, 6.65, 9.88], [-5.6, 8.62, 10.39], [-6.87, 3.75, 10.39], [-6.73, 1.2, 10.57], [-5.74, 6.07, 10.57], [-8.2, 2.12, 12.19], [-9.25, 6.99, 12.19], [-9.34, 4.42, 12.34], [-8.12, 9.29, 12.34], [-5.63, 1.55, 12.83], [-6.84, 6.42, 12.83], [-6.76, 3.85, 12.98], [-5.71, 8.73, 13.01], [-8.21, 4.82, 14.59], [-9.26, 9.69, 14.54], [-9.39, 7.11, 14.75], [-8.11, 2.26, 14.76], [-5.63, 4.25, 15.27], [-6.87, 9.11, 15.32], [-6.8, 6.55, 15.39], [-5.69, 1.67, 15.44], [-8.2, 7.54, 17.03], [-9.34, 2.6, 17.04], [-9.43, 9.75, 17.01], [-8.17, 4.97, 17.14], [-5.84, 6.79, 17.75], [-7.02, 2.13, 17.59], [-6.97, 9.34, 18.08], [-5.69, 4.3, 17.89], [-2.38, 4.4, 31.06], [-4.37, 5.37, 31.29], [-4.38, 5.37, 28.93], [-2.38, 4.4, 28.99], [-2.38, 4.4, 26.73], [-4.38, 5.37, 26.73], [-4.38, 5.38, 24.47], [-2.39, 4.4, 24.49], [-2.37, 4.38, 22.26], [-4.38, 5.37, 22.25], [-4.38, 5.36, 20.1], [-2.43, 4.41, 19.87], [-9.36, 5.37, 31.06], [-1.38, 6.35, 31.29], [-1.38, 6.34, 28.93], [-9.36, 5.37, 28.99], [-9.36, 5.37, 26.73], [-1.38, 6.34, 26.73], [-1.37, 6.34, 24.46], [-9.36, 5.37, 24.49], [-9.35, 5.38, 22.32], [-1.38, 6.35, 22.25], [-1.44, 6.29, 20.1], [-9.46, 5.3, 19.01], [-6.37, 6.35, 31.06], [-8.36, 7.32, 31.29], [-8.37, 7.32, 28.93], [-6.37, 6.34, 28.99], [-6.37, 6.34, 26.73], [-8.37, 7.32, 26.73], [-8.37, 7.32, 24.48], [-6.37, 6.34, 24.49], [-6.42, 6.34, 22.18], [-8.38, 7.32, 22.15], [-8.35, 7.34, 19.84], [-6.33, 6.4, 19.89], [-1.38, 1.48, 31.06], [-3.38, 2.45, 31.29], [-3.38, 2.45, 28.93], [-1.38, 1.47, 28.99], [-1.38, 1.47, 26.73], [-3.38, 2.45, 26.73], [-3.38, 2.45, 24.46], [-1.38, 1.47, 24.49], [-1.39, 1.47, 22.22], [-3.39, 2.46, 22.22], [-3.46, 2.47, 20.08], [-1.39, 1.56, 19.9], [-8.36, 2.45, 31.06], [-0.38, 3.42, 31.29], [-0.39, 3.42, 28.93], [-8.37, 2.45, 28.99], [-8.37, 2.45, 26.73], [-0.39, 3.42, 26.73], [-0.39, 3.42, 24.45], [-8.36, 2.44, 24.5], [-8.37, 2.48, 22.25], [-0.39, 3.43, 22.26], [-0.39, 3.42, 20.14], [-8.32, 2.45, 19.85], [-5.37, 3.43, 31.06], [-7.37, 4.4, 31.29], [-7.37, 4.4, 28.93], [-5.37, 3.42, 28.99], [-5.37, 3.42, 26.73], [-7.37, 4.4, 26.73], [-7.37, 4.39, 24.47], [-5.38, 3.43, 24.49], [-5.41, 3.44, 22.25], [-7.38, 4.4, 22.2], [-7.38, 4.37, 19.99], [-5.43, 3.42, 19.85], [-0.38, 8.3, 31.06], [-2.38, 9.27, 31.29], [-2.38, 9.27, 28.93], [-0.39, 8.29, 28.99], [-0.39, 8.29, 26.73], [-2.38, 9.27, 26.73], [-2.38, 9.26, 24.47], [-0.38, 8.3, 24.48], [-0.37, 8.26, 22.2], [-2.35, 9.27, 22.23], [-2.34, 9.33, 20.05], [-0.37, 8.25, 19.81], [-7.37, 9.27, 31.06], [-9.36, 0.5, 31.29], [-9.36, 0.5, 28.93], [-7.37, 9.27, 28.99], [-7.37, 9.27, 26.73], [-9.36, 0.5, 26.73], [-9.36, 0.49, 24.45], [-7.38, 9.27, 24.5], [-7.38, 9.23, 22.26], [-9.36, 0.49, 22.18], [-9.33, 0.59, 20.04], [-7.36, 9.24, 20.02], [-4.37, 0.5, 31.06], [-6.37, 1.48, 31.29], [-6.37, 1.48, 28.93], [-4.38, 0.5, 28.99], [-4.38, 0.5, 26.73], [-6.37, 1.47, 26.73], [-6.37, 1.46, 24.46], [-4.37, 0.5, 24.5], [-4.33, 0.5, 22.27], [-6.38, 1.47, 22.28], [-6.32, 1.42, 20.17], [-4.37, 0.47, 19.88], [-3.38, 7.32, 31.06], [-5.37, 8.29, 31.29], [-5.37, 8.29, 28.93], [-3.38, 7.32, 28.99], [-3.38, 7.32, 26.73], [-5.37, 8.29, 26.73], [-5.39, 8.3, 24.47], [-3.38, 7.32, 24.52], [-3.37, 7.33, 22.28], [-5.37, 8.28, 22.27], [-5.32, 8.3, 20.15], [-3.32, 7.32, 20.07]], "largest_force_eV_per_A": 0.078}, "run_times": ["structure search with the learned potential PET-MAD and D3 (200 atoms): 258 s on 16 vCPUs (AMD EPYC).", "r²SCAN+rVV10 relaxation of a slab in our DFT code, 3 runs (80 to 200 atoms): 84 to 997 s each on 16 vCPUs (Intel Xeon).", "r²SCAN+rVV10 single point of a slab in our DFT code (200 atoms): 342 s on 60 vCPUs (Intel Xeon).", "r²SCAN+rVV10 single point of a slab in our DFT code, 2 runs (80 to 120 atoms): 176 to 337 s each on 16 vCPUs (Intel Xeon)."]}